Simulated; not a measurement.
{"material": "amorphous Ge₄₄As₂₆Se₂₀Te₁₀", "nominal_atomic_percent": {"As": 26.0, "Ge": 44.0, "Se": 20.0, "Te": 10.0}, "how_its_cells_were_made": "A learned potential (a NEP) cooled 6 melts of about 100 atoms (starting temperature 1200 K) at 0.7 K/ps, under 0.3 GPa, and another, PET-MAD, annealed them. VASP, in r²SCAN+rVV10 without spin, then relaxed each glass's atoms and volume at 0 K. The melts were cooled under a load, which was chosen to bring six trial glasses near their measured densities. So fast a quench leaves more disorder than a real glass has, and the composition may really crystallise or unmix.", "cell": "Number 5 of 6. One cell's values scatter about the glass's.", "atoms_in_the_cell": {"As": 26, "Ge": 44, "Se": 20, "Te": 10}, "structure": {"method": "A learned potential's quench, last relaxed in r²SCAN+rVV10 by our DFT code.", "cubic_cell_side_angstrom": 13.867, "positions_angstrom": {"As": [[3.59, 8.59, 2.37], [4.41, 6.41, 1.63], [11.51, 4.23, 12.67], [1.48, 3.63, 1.75], [9.21, 9.85, 2.34], [0.7, 7.11, 13.59], [10.78, 2.0, 13.3], [9.3, 1.93, 11.38], [7.18, 0.81, 0.47], [0.04, 7.3, 3.37], [1.81, 11.41, 9.98], [13.1, 13.66, 11.1], [4.71, 9.37, 0.24], [10.73, 4.62, 4.01], [0.82, 3.79, 11.77], [5.82, 11.51, 0.7], [9.94, 7.47, 13.64], [9.45, 7.56, 6.95], [2.46, 4.25, 5.2], [1.81, 1.75, 8.89], [2.64, 9.85, 12.92], [7.53, 8.02, 13.78], [2.68, 3.66, 13.36], [11.57, 9.67, 1.69], [8.72, 12.16, 3.04], [1.92, 4.18, 9.52]], "Ge": [[6.36, 9.47, 7.77], [9.1, 5.41, 5.69], [6.39, 11.4, 3.06], [11.34, 7.57, 3.29], [7.17, 2.78, 4.84], [9.1, 11.59, 5.37], [8.93, 2.4, 1.03], [9.36, 2.62, 3.45], [7.97, 10.38, 0.26], [0.1, 12.85, 8.83], [1.13, 1.4, 11.22], [4.6, 7.74, 7.73], [7.58, 0.16, 11.89], [5.74, 2.93, 0.19], [13.37, 9.55, 6.6], [12.67, 10.6, 9.0], [0.67, 5.95, 5.31], [13.84, 8.0, 9.62], [4.77, 11.28, 7.35], [4.03, 12.25, 9.47], [6.79, 9.64, 10.16], [10.62, 8.32, 11.43], [2.98, 6.12, 13.47], [4.09, 0.91, 9.18], [3.22, 8.33, 5.69], [11.21, 1.08, 10.16], [1.53, 9.08, 1.08], [1.73, 12.02, 12.37], [11.51, 13.71, 1.71], [9.15, 10.11, 10.62], [1.89, 13.43, 2.17], [9.28, 5.34, 12.67], [0.08, 5.66, 1.57], [3.43, 4.54, 2.92], [11.14, 2.3, 7.26], [12.3, 3.16, 5.21], [8.05, 9.37, 5.97], [5.71, 13.14, 6.08], [4.37, 6.62, 11.39], [0.75, 2.67, 4.17], [12.36, 11.6, 2.87], [6.66, 7.55, 11.54], [4.3, 4.57, 10.0], [13.23, 12.38, 13.32]], "Se": [[11.6, 7.85, 5.88], [3.44, 8.2, 9.83], [11.8, 4.68, 1.17], [11.07, 0.97, 3.89], [5.04, 2.77, 2.65], [10.83, 0.08, 8.02], [7.09, 5.28, 4.47], [10.25, 10.73, 8.62], [12.29, 3.03, 9.27], [1.25, 7.46, 7.05], [2.77, 10.69, 6.22], [1.24, 0.4, 4.47], [0.88, 11.03, 2.75], [13.2, 4.75, 6.81], [5.01, 13.14, 3.82], [13.8, 0.59, 0.9], [8.02, 5.75, 10.67], [7.89, 4.61, 0.66], [8.04, 13.4, 6.56], [5.5, 11.4, 11.2]], "Te": [[5.37, 5.25, 7.72], [11.73, 11.77, 5.53], [11.51, 6.66, 9.66], [12.82, 9.75, 11.61], [8.71, 3.37, 7.34], [4.81, 1.59, 6.76], [9.45, 11.93, 12.54], [6.25, 8.96, 4.11], [5.61, 2.42, 10.69], [3.09, 0.36, 12.7]]}}, "density": {"method": "The volume that VASP's r²SCAN+rVV10 gave after the learned potential's quench.", "known_error": "It was about 4% under the measured density in 32 chalcogenide glasses and films.", "g_per_cm3": 4.98}, "thermal_conductivity": {"method": "Calculated by the harmonic theory of Allen and Feldman, in r²SCAN+rVV10 without spin, by our plane-wave PAW DFT code. That relaxed the cell's atoms again at its volume, to 0.003 eV/Å, and found its force constants by perturbation theory, at 300 eV and Γ. They were interpolated to 4×4×4 wavevectors. The long-ranged forces of the Born charges are left out in this cell, where the filled and empty levels at that k-point, which may be a defect's, lie within 0.5 eV, and the levels there are smeared by 0.05 eV. A mode's diffusivity sums its couplings to the others by the heat flux, and we gave that sum's delta function a Gaussian's standard deviation of 0.45 meV, which is four spacings of the lower half of the modes. The modes have Bose–Einstein statistics, and the structure is frozen at every temperature. Anharmonicity, the long free paths of sound waves, any electrons' heat and a film's interfaces are left out.", "known_error": "It usually reads low, and it failed its check on changes. For about 35 chalcogenide glasses and films at room temperature, it gave a median of about 0.75 of the measured value, and 0.6 to 1.15 for eight in ten. Most bulk selenides read about 0.7, as did Ge₂Sb₂Te₅, the best-measured film, while one laboratory's films and two Te-rich glasses mostly read high. It followed the changes among bulk Ge–Ga–Se glasses, but among like tellurides it did worse than assuming none. Other temperatures are unchecked, and many such glasses soften or crystallise below 600 K.", "at_300_k_w_per_m_k": 0.191, "along_x_y_and_z_at_300_k_w_per_m_k": [0.189, 0.201, 0.184], "by_temperature_w_per_m_k": {"100 K": 0.17, "150 K": 0.182, "200 K": 0.187, "250 K": 0.19, "300 K": 0.191, "400 K": 0.193, "500 K": 0.193, "600 K": 0.194}}, "run_times": ["r²SCAN+rVV10 relaxation, perturbation theory and Allen–Feldman sums in our DFT code (100 atoms): 998 s on 16 vCPUs (AMD EPYC)."]}